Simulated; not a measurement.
{"formula": "PtTeCl", "space_group": "P4_2/mmc", "property": "optical response and colour of a metal", "method": {"name": "r²SCAN+rVV10", "program": "dft", "known_error": "In our tests on 21 metals, its reflectance near 633 nm missed the measured one by 4 percentage points in the median, but by 19 to 28 in copper, TiN and AuAl₂, and in an earlier test by 38 in VN."}, "notes": ["The spectrum is that of independent particles, without local fields or spin–orbit coupling. The free electrons' damping isn't calculated, but taken as 0.1 eV. The transitions between bands are smeared by 0.1 eV, and their lifetimes, which would smooth peaks and dips, are left out.", "The lowest plasmon is taken as the first energy at which ε₁ rises through zero with an ε₂ under 2, or under 5 if that zero is sharp. The strongest peak of energy loss can lie far higher."], "caution": "Some of these results are doubtful; see the notes after them.", "structure": {"cell": {"a": 7.389, "c": 5.647}, "sites": [["Pt", "4j", 0.2572, 0, 0], ["Te", "4l", 0.2363, 0, 0.5], ["Cl", "4k", 0.2296, 0.5, 0.5]], "relaxed_in": "r²SCAN+rVV10", "starting_structure": "a calculated one from the Open Quantum Materials Database"}, "values": {"unscreened_plasma_energy_of_free_electrons_eV": 4.86, "least_unscreened_plasma_energy_over_polarisations_eV": 1.54, "polarisation_of_plasmon_and_onset": "along c", "lowest_plasmon_eV": 6.22, "interband_onset_eV": null, "reflectance_percent": {"450 nm": 47, "550 nm": 52, "633 nm": 51, "650 nm": 51}, "permittivity_at_633_nm": {"ε1": 3.3, "ε2": 1.7}, "interband_ε2": {"0.5 eV": 6.5, "0.75 eV": 2.8, "1 eV": 2.7, "1.25 eV": 1.7, "1.5 eV": 1.1, "2 eV": 1.5, "3 eV": 7.6, "5 eV": 4.8}, "colour_CIELAB": {"L*": 77, "a*": -4, "b*": 5, "C*": 6}, "sunlight_absorbed_by_an_opaque_piece_percent": 52, "daylight_through_a_10_nm_film_percent": 48, "width_of_hyperbolic_range_eV": 2.0, "absorption_of_a_small_sphere_in_water_um2_per_um3": {"400 to 700 nm": 24, "700 to 1350 nm": 1.0}, "mean_interband_ε2_from_800_to_2500_nm": 2.8}, "ground_state": {"method": "r²SCAN+rVV10", "program": "dft", "energy_above_hull_meV_per_atom": 0, "magnetic_order": "none"}, "notes_on_the_results": {"notes": ["A reflectance is a flat surface's at normal incidence, and the colour is that of its mirror reflection in daylight. They and ε are means over polarisations. The film is free-standing, and the sunlight is AM1.5G. The sphere is far smaller than the wavelength, and a value for a range is a mean over photon energy.", "The crystal is so anisotropic that the film is calculated from the whole tensor of ε, and not from its mean. The film's value is the daylight that passes through flat grains which are much wider than the wavelength, averaged over all their orientations, for unpolarised light that falls face on. A single crystal 10 nm thick would pass 32 to 60%, depending on its orientation. A film whose grains are far smaller than its thickness would pass 47%, by Bruggeman's effective medium. We haven't tested either model of the grains against a measured film, and grains of a size between them can give a value outside both.", "The free electrons' plasma energy is 4.86 eV (1.5 across c and 8.1 along c). The plasmon is given for light polarised along c, where the crystal conducts best. That polarisation's ε₁ first rises through zero at 3.61 eV, but with an ε₂ of 4.1 that is too damped to count as a plasmon. With such a loss a zero counts only if its width is under a fifth of its energy, and this one's width is more than that energy. The lowest zero that is sharp, or has little loss, is the plasmon at 6.22 eV. By axis, the lowest plasmons are: none under 8 eV (a zero at 0.40 eV is too damped) across c and 6.22 eV (a zero at 3.61 eV is too damped) along c.", "Up to 8 eV, the mean ε₂ of the transitions between bands has local peaks of 6.8 at 0.5 eV, 8.6 at 2.9 eV and 6.5 at 6.5 eV. For light polarised along c, the ε₂ of the transitions between bands is already over 1 at 0.3 eV, the lowest energy that is looked at, so no onset is given. But it falls under 1 higher up. Counting only energies below 5 eV, it stays there longest from 2.10 eV, and that stretch ends at 2.35 eV. A clear window, in which it stays under 1 just above the plasmon, is looked for only where the plasmon lies under 5 eV.", "At 633 nm, by axis, ε is 12 + 1.6i across c and −13 + 2.0i along c. Depending on the polarisation, it reflects 30% across c and 93% along c, a contrast of 63 points.", "Between 0.5 and 5 eV, a small sphere of it in water absorbs with its most prominent peak at 2.68 eV, where its cross-section for each volume is 58 μm² per μm³ and ε is −3.7 + 1.8i for the polarisation that absorbs most. The sphere's plasmon needs ε₁ near −3.5 and a small ε₂.", "From 0.76 eV to 2.76 eV the crystal is hyperbolic: ε₁ is negative for one polarisation and positive for another, and in both larger in size than ε₂. The loss matters least at 1.76 eV, where ε is 10 + 0.81i across c and −18 + 2.5i along c. Its lower end is set by the positive ε₁, and just beyond it ε is 2.1 + 2.2i across c. Its upper end is set by the positive ε₁, and just beyond it ε is 11 + 11i across c.", "Its free electrons move almost only along one direction. Such a metal often opens a gap by a Peierls distortion, which needs a larger cell or less symmetry than the relaxation allows."]}, "run_times": {"this_property": ["r²SCAN+rVV10 single point with independent-particle optics (12 atoms, 180 k-points, 45-point k-mesh for the optics, 190 bands, k·p interpolation between the k-points): 2.1 min on 4 vCPUs (Intel Xeon)."]}}